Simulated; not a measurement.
{"formula": "Gd5V2O12", "space_group": "C2", "property": "lattice thermal conductivity", "of": {"temperature_K": 300}, "method": {"name": "the phonons' Boltzmann equation with three-phonon, four-phonon and isotope scattering but none by spins, and wave-like tunnelling between branches, on forces from r²SCAN+U", "program": "The DFT code, phono3py 4.13 and FourPhonon 1.3, with our own scripts for the force constants", "known_error": "In our test of r²SCAN near 300 K on 44 crystals that are bonded in three dimensions, it lay typically 13% above single crystals' measured values and 50% above polycrystals', and one in ten was off by a factor of 2. None of those was a metal or a magnet, or held hydrogen."}, "notes": ["The crystal is taken as perfectly ordered, and any mixing of its elements on one kind of site, as in a solid solution, would usually lower the conductivity, and greatly if their masses differ widely.", "The conductivity is a mean over directions, for the perfect lattice as it is at 0 K, whether or not that survives to this temperature.", "The force constants were fitted to the forces in 142 randomly displaced supercells, with Born charges found by perturbation theory with PBEsol+U, on the crystal as relaxed in that, with a U of 2.4 eV on V.", "The forces are those of the ferrimagnetic state that was calculated, at 0 K. Heat that the spins carry is left out, and so is their scattering of phonons. That scattering would lower the lattice's part, above all where the spins are disordered. In our test at 300 K, MnF₂, MnO and MnTe, and NiO and Fe₂O₃ with a U, came out at 0.7 to 1.4 times their measured conductivities, but Cr₂O₃ at 3.4 times.", "The strongest bonds set the cubic forces' share, which says little of a loosely held atom.", "The carriers' medians are weighted by the heat that each mode carries, and that of the free path needn't be the product of the other two. These medians follow whichever modes still carry the heat, so more scattering can raise them.", "Branches are counted from the lowest at each wavevector.", "The phonons' mesh has 378 wavevectors, and a listed mode's share of the heat is that of all its equivalent wavevectors together. The modes nearest Γ also stand for the longer waves that the mesh misses, so their shares, and those of the lowest frequencies, depend on the mesh.", "Tunnelling between branches is in the conductivity, and is left out of the shares of the heat and of the medians.", "An element's sites are numbered in the order in which the structure lists them.", "The heat capacity and the diffusivity too are the vibrations' alone.", "Wavevectors q are in the reciprocal axes of the conventional cell.", "The remaining notes are on the crystal's structure and ground state.", "In our tests on oxides, the gap in r²SCAN with a U missed measured ones by 0.5 eV on average, and was about as often too wide as too narrow.", "r²SCAN+U can choose the wrong magnetic order, or give one to a crystal that really has none."], "caution": "The crystal's structure or ground state is in some doubt; see the notes after the results.", "structure": {"cell": {"a": 12.257, "b": 5.861, "c": 7.372, "beta": 107.47}, "sites": [["Gd", "2a", 0, 0, 0], ["Gd", "4c", 0.1906, 0.5014, 0.3321], ["Gd", "4c", 0.1925, 0.5026, 0.8575], ["V", "2b", 0, 0.2664, 0.5], ["V", "2b", 0, 0.793, 0.5], ["O", "4c", 0.0003, 0.5059, 0.3245], ["O", "4c", 0.0011, 0.9885, 0.6803], ["O", "4c", 0.1535, 0.251, 0.0773], ["O", "4c", 0.1544, 0.7509, 0.078], ["O", "4c", 0.1563, 0.7408, 0.577], ["O", "4c", 0.1563, 0.2549, 0.5768]], "relaxed_in": "r²SCAN+U (U = 1 eV on V)", "starting_structure": "a guess, made by putting other elements into another crystal's structure, and relaxing or resizing it with learned potentials"}, "values": {"conductivity_W_per_m_K": 6.6, "conductivity_by_axis_W_per_m_K": {"a": 6.7, "b": 6.9, "c": 6.1}, "isotopically_pure_conductivity_W_per_m_K": 6.6, "conductivity_in_100_nm_grains_W_per_m_K": 3.9, "conductivity_by_axis_within_one_100_nm_grain_W_per_m_K": {"a": 4.0, "b": 4.4, "c": 3.4}, "frequency_below_which_heat_is_carried_in_100_nm_grains_cm-1": {"50%": 69, "90%": 189}, "percent_of_heat_by_the_lowest_three_branches_in_100_nm_grains": 70, "lattice_thermal_diffusivity_mm2_per_s": 2.7, "isochoric_heat_capacity_MJ_per_m3_K": 2.46, "heat_carriers": {"median_free_path_nm": 65, "median_speed_km_per_s": 2.9, "median_lifetime_ps": 20, "percent_of_heat_capacity_that_carries_half_the_heat": 0.6}, "frequency_below_which_heat_is_carried_cm-1": {"50%": 57, "90%": 134}, "percent_of_heat_by_frequency_cm-1": {"0 to 25": 6, "25 to 50": 36, "50 to 75": 31, "75 to 100": 11, "100 to 125": 4, "125 to 150": 3, "150 to 175": 2, "175 to 200": 1, "200 to 225": 1, "over 225": 4}, "percent_of_heat_by_branch": {"1": 27, "2": 29, "3": 25, "4": 2, "5": 1, "6": 1, "7 to 57": 13}, "modes_that_carry_the_most_heat": [{"branch": 3, "at": "q = (0, 1/9, 0)", "equivalent_wavevectors": 2, "frequency_cm-1": 37, "speed_km_per_s": 5.6, "lifetime_ps": 64, "percent_of_heat": 4.2}, {"branch": 3, "at": "q = (0, 0, 1/7)", "equivalent_wavevectors": 2, "frequency_cm-1": 39, "speed_km_per_s": 5.6, "lifetime_ps": 56, "percent_of_heat": 4.0}, {"branch": 2, "at": "q = (0, 1/9, 1/7)", "equivalent_wavevectors": 4, "frequency_cm-1": 30, "speed_km_per_s": 3.1, "lifetime_ps": 69, "percent_of_heat": 2.7}, {"branch": 3, "at": "q = (1/3, 0, −1/7)", "equivalent_wavevectors": 2, "frequency_cm-1": 60, "speed_km_per_s": 5.5, "lifetime_ps": 29, "percent_of_heat": 2.7}, {"branch": 2, "at": "q = (0, 0, 1/7)", "equivalent_wavevectors": 2, "frequency_cm-1": 21, "speed_km_per_s": 3.1, "lifetime_ps": 120, "percent_of_heat": 2.5}, {"branch": 3, "at": "q = (0, 1/9, 1/7)", "equivalent_wavevectors": 4, "frequency_cm-1": 51, "speed_km_per_s": 5.3, "lifetime_ps": 22, "percent_of_heat": 2.5}, {"branch": 3, "at": "q = (1/3, 0, 0)", "equivalent_wavevectors": 2, "frequency_cm-1": 60, "speed_km_per_s": 6.0, "lifetime_ps": 20, "percent_of_heat": 2.2}, {"branch": 1, "at": "q = (1/3, 0, 0)", "equivalent_wavevectors": 2, "frequency_cm-1": 30, "speed_km_per_s": 3.0, "lifetime_ps": 76, "percent_of_heat": 2.1}], "heat_capacity_weighted_anharmonic_linewidth_percent_of_frequency": 2.2, "cubic_forces_at_classical_thermal_displacements_percent_of_harmonic": 15, "four_phonon_percent_of_heat_carrying_phonons_scattering": 5, "tunnelling_percent_of_conductivity": 7}, "ground_state": {"method": "r²SCAN+U", "program": "dft", "energy_above_hull_meV_per_atom": 8, "magnetic_order": "ferrimagnetic", "kind_of_order_is_decided_in_this_method": false}, "notes_on_the_results": {"notes": ["The conductivity would be 5% higher without four-phonon scattering, and unchanged in the relaxation-time approximation.", "Our own correction for the longest sound waves, which phono3py's mesh samples poorly, gives 16% of the conductivity.", "The grains' walls are taken to scatter every phonon. The conductivity in grains includes 0.48 W/(m K) of tunnelling, which was calculated again with the walls' scattering added to the modes' widths. The values by axis within one grain include tunnelling.", "Tunnelling isn't calculated again for the mean values without four-phonon scattering and with one isotope of each element, but is held at 0.48 W/(m K).", "By the fitted force constants, the lowest optical mode at Γ is 78 cm⁻¹, moving the atoms mostly along c, with 66% of its kinetic energy on Gd (49% on Gd1) and 26% on V (18% on V2); and the lowest mode of the waves that double the cell, at q = (0, 0, 1/2), is 60 cm⁻¹, moving the atoms mostly along b, with 90% of its kinetic energy on Gd (46% on Gd3 and 28% on Gd1). A mode can be low because its atoms are heavy, so these shares needn't show which atom is held most loosely.", "A separate calculation of its harmonic spectrum, by frozen waves, found no imaginary mode at its own wavevectors.", "The remaining notes are on the crystal's structure and ground state.", "The magnetic order is undecided, since the lowest states are too close to rank with confidence."]}, "run_times": {"this_property": ["Drawing of randomly displaced supercells: 4 s on 4 vCPUs (AMD EPYC).", "r²SCAN+U single point, 146 runs (spin-polarised): from 27 s (57 atoms, 6 k-points) to 8.9 min (95 atoms, 9 k-points) on 16 vCPUs, summing to 3.1 h.", "PBEsol+U single point, 4 runs (19 atoms, spin-polarised): from 21 s (30 k-points, light settings) to 29 s (36 k-points) on 4 vCPUs (AMD EPYC), summing to 96 s.", "PBEsol+U single point (19 atoms, 180 k-points, spin-polarised): 30 s on 16 vCPUs (AMD EPYC).", "PBEsol+U search for the lowest filling of the orbitals, 2 runs (19 atoms, 15 k-points, spin-polarised, light settings): 24 to 84 s each on 4 vCPUs (AMD EPYC).", "PBEsol+U relaxation (19 atoms, 36 k-points, spin-polarised, 8 steps): 23 s on 16 vCPUs (AMD EPYC).", "PBEsol+U single point with band energies, 3 runs (19 atoms, 180 k-points, spin-polarised): from 30 s (bands at 15 k-points) to 53 s (bands at 107 k-points) on 16 vCPUs (AMD EPYC), summing to 2.1 min.", "PBEsol+U DFPT permittivity and Born charges with their ground state (19 atoms, 120 k-points, further k-points of its own for the field's response, spin-polarised): 2.0 min on 16 vCPUs (AMD EPYC).", "phono3py and FourPhonon, phonon Boltzmann transport with three-phonon scattering and randomly sampled four-phonon processes, after a fit of force constants to given forces (19 atoms, 378 three-phonon q-points): 13 min on 16 vCPUs (AMD EPYC).", "Together these used 55 vCPU-hours."]}}